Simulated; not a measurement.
{"formula": "Sc2Zn2Ga3", "space_group": "Cmcm", "property": "plasma frequency and Fermi velocity", "method": {"name": "r²SCAN", "program": "The DFT code and BoltzTraP2 26.3.1", "known_error": "In our tests on 28 metals, its plasma frequencies missed the measured ones by 13% in the median and were mostly too high, most of all in the magnets Fe and FeSn, at 1.7 and 2.6 times the measured."}, "notes": ["BoltzTraP2 interpolated the bands from 1035 irreducible k-points. The sums over the Fermi surface are at 300 K, without spin–orbit coupling. The plasma frequency is Drude's, unscreened. All electrons are taken to have one mean free path λ, which isn't calculated. Correlations that make electrons heavier are left out."], "structure": {"cell": {"a": 4.063, "b": 17.908, "c": 6.722}, "sites": [["Sc", "4c", 0, 0.0486, 0.25], ["Sc", "4c", 0, 0.8454, 0.25], ["Zn", "8f", 0, 0.3125, 0.5589], ["Ga", "4c", 0, 0.2257, 0.25], ["Ga", "8f", 0, 0.4391, 0.0696]], "relaxed_in": "r²SCAN", "starting_structure": "a calculated one from the Alexandria database"}, "values": {"plasma_frequency_eV": 3.13, "rms_fermi_velocity_1e5_m_per_s": 4.46, "resistivity_times_mean_free_path_1e-16_ohm_m2": 24.9, "lowest_plasma_frequency_eV": 2.43, "highest_plasma_frequency_eV": 4.14, "resistivity_times_mean_free_path_along_best_axis_1e-16_ohm_m2": 15.0, "resistivity_times_mean_free_path_along_worst_axis_1e-16_ohm_m2": 43.0}, "ground_state": {"method": "r²SCAN", "program": "dft", "energy_above_hull_meV_per_atom": 39, "magnetic_order": "none"}, "notes_on_the_results": {"notes": ["The plasma frequency is 4.14 eV along a, 2.53 along c and 2.43 along b, with a root mean square of 3.13. On their own k-mesh, these sums have 0.33 states per eV and atom at the Fermi level.", "The resistivity times λ is 15.0 × 10⁻¹⁶ Ω m² along a, 33.0 along c and 43.0 along b, with a harmonic mean of 24.9."]}, "run_times": {"this_property": ["r²SCAN single point with band energies, 7 runs (14 atoms, 200 k-points): from 15 s (bands at 80 k-points) to 47 s (bands at 1,035 k-points) on 16 vCPUs (AMD EPYC), summing to 3.1 min.", "BoltzTraP2, band interpolation and Boltzmann transport, 4 runs (14 atoms, 7 bands): from 4 s (80 irreducible k-points) to 8 s (1,035 irreducible k-points) on 4 vCPUs (Intel Xeon), summing to 20 s.", "Together these used 51 vCPU-minutes."]}}